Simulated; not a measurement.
{"formula": "CaGeO3", "space_group": "Pnma", "property": "the thermal expansion, the Grüneisen parameter, and the volume and bulk modulus when warm", "method": {"name": "quasi-harmonic phonons, starting from the crystal as relaxed in r²SCAN", "program": "The DFT code; the learned potential PET-OMAD; the learned potential PET-MAD; the learned potential PET-OMat", "settings": {"functional": "r2SCAN", "axes": false}, "run_in": "r²SCAN", "by_quantity": ["bulk modulus: r²SCAN, Reuss's bound at 300 K", "Grüneisen parameter: r²SCAN, quasi-harmonic to first order, at 300 K", "heat capacity: r²SCAN, quasi-harmonic to first order, at constant pressure, with the electrons' part, if any, at 300 K", "linear thermal expansion: r²SCAN, quasi-harmonic to first order, at 300 K; a mean over directions", "mean linear thermal expansion: r²SCAN, quasi-harmonic to first order; a mean over directions"], "in_general": "Phonons at a few wavevectors are calculated with the crystal pulled and pushed, after relaxing it in the chosen functional. Grüneisen's relation gives the expansion, at the volume of 0 K. Further anharmonicity and magnetic disorder are left out. For 50 simple crystals at 300 K, PBEsol and r²SCAN were typically 5–10% off measurement, and one time in ten a quarter off (Adachi, 2009; Corruccini and Gniewek, 1961; others). The DFT code gives the forces and stresses. Our own scripts take the compliance and the phonons by finite differences, and sum over the modes. Learned potentials, on structures that they relaxed, usually guide the choice of wavevectors and swelling.", "caveats": ["Learned potentials only chose its wavevectors and screened its stability.", "This first-order formula was chosen here over the full quasi-harmonic one because it matched measured expansions better, and this crystal may have been among those compared."]}, "caution": "Some of these results are doubtful; see the notes after them.", "structure": {"cell": {"a": 5.285, "b": 7.449, "c": 5.261}, "sites": [["Ca", "4c", 0.035, 0.25, 0.493], ["Ge", "4a", 0, 0, 0], ["O", "4c", 0.4882, 0.25, 0.5676], ["O", "8d", 0.2145, 0.5351, 0.7136]], "relaxed_in": "r²SCAN", "starting_structure": "a calculated one from the Materials Project"}, "values": {"mean_linear_thermal_expansion_at_300_K_by_r²SCAN_in_10⁻⁶/K": 8.6, "mean_linear_thermal_expansion_from_300_to_1000_K_by_r²SCAN_in_10⁻⁶/K": 10.4, "mean_Grüneisen_parameter_at_300_K_by_r²SCAN": 1.62, "thermal_pressure_coefficient_at_300_K_by_r²SCAN_in_MPa/K": 4.95, "Reuss_bulk_modulus_at_300_K_by_r²SCAN_in_GPa": "188.7 (and 199.0 at 0 K without vibrations)", "heat_capacity_at_constant_pressure_at_300_K_by_r²SCAN_in_J/(K·mol_of_atoms)": 19.5, "volume_at_300_K_with_vibrations_by_r²SCAN_in_Å³_per_atom": "10.49 (and 10.36 without them)", "mean_linear_thermal_expansion_at_300_K_in_the_full_quasi-harmonic_approximation_by_r²SCAN_in_10⁻⁶/K": 8.9, "share_of_the_positive_part_of_the_expansion_at_300_K_that_modes_with_a_negative_Grüneisen_parameter_cancel_by_r²SCAN_in_%": 0}, "notes_on_the_results": {"notes": ["Thermal expansion, quasi-harmonic to first order, in the DFT code with r²SCAN. The phonons are frozen waves at one special wavevector, in a supercell of 40 atoms, with the crystal pulled and pushed by up to 0.8%. The wavevectors were chosen by the learned potentials PET-OMAD and PET-MAD, which give 9.4 and 8.6 × 10⁻⁶/K for the mean coefficient, on structures that the potentials relaxed and DFT didn't. In our tests such a set typically missed a denser one's mean coefficient by 1%, and one time in ten by 4%.", "At 300 K the mean linear coefficient is 8.6 × 10⁻⁶/K. The mean coefficient is 2.9 at 100 K, 6.6 at 200 K, 9.6 at 400 K, 10.2 at 500 K, 10.7 at 700 K, 11.0 at 1000 K and 11.2 at 1300 K, and averages 10.4 from 300 to 1000 K. The modes and the stiffness are kept as at 0 K, so a real crystal's coefficient usually rises further when hot.", "At 300 K the coefficient is the mean Grüneisen parameter, 1.62, times the heat capacity, 3.05 J/(K cm³), over three times the bulk modulus, 191.9 GPa by Reuss's bound, all at the volume that zero-point motion gives at 0 K. The first two multiply to the thermal pressure coefficient, by which the pressure rises at fixed volume: 4.95 MPa/K. The full quasi-harmonic approximation, which lets the crystal soften as it swells and here, as a simplification, takes each frequency as a straight line in the strain, gives 8.9 × 10⁻⁶/K, and in insulators tends to overshoot.", "The lowest third of the modes, at 183 cm⁻¹ on average and with 44% of their kinetic energy on Ca, have a Grüneisen parameter of 1.49, and add 3.2 × 10⁻⁶/K to the mean coefficient. For the middle third (328 cm⁻¹, 56% on O) those are 1.60 and 3.0, and for the highest (569 cm⁻¹, 94% on O) 1.87 and 2.4. In our test, a finer set of wavevectors typically moved such a parameter by under 0.1, but by up to 0.4, and a frequency by up to 6%. No mode at these wavevectors has a negative Grüneisen parameter.", "Zero-point motion changes the static crystal's volume by +0.91%, and warming to 300 K by a further +0.41%, which makes 10.49 Å³ per atom. That takes the bulk modulus from the static crystal's 199.0 GPa to 188.7. The heat capacity at 300 K is 19.2 J/(K·mol of atoms) at constant volume, and 19.5 at constant pressure.", "The calculated modes' frequencies follow, in cm⁻¹ at the volume of 0 K, with each one's Grüneisen parameter under an even pressure in brackets. At q = (0, 1/2, 0): 2 × 104 (1.02), 2 × 107 (0.90), 2 × 162 (1.54), 2 × 173 (2.05), 2 × 181 (1.57), 2 × 191 (1.36), 2 × 206 (1.94), 2 × 224 (1.75), 2 × 240 (1.68), 2 × 245 (1.20), 2 × 256 (1.47), 2 × 269 (1.83), 2 × 292 (1.58), 2 × 295 (1.42), 2 × 316 (1.96), 2 × 340 (1.59), 2 × 366 (1.37), 2 × 372 (1.50), 2 × 378 (1.66), 2 × 392 (1.57), 2 × 431 (3.71), 2 × 449 (0.94), 2 × 481 (1.09), 2 × 504 (1.19), 2 × 526 (2.67), 2 × 530 (1.17), 2 × 618 (2.18), 2 × 643 (2.12), 2 × 736 (1.73), 2 × 773 (1.76). Here q is in the reciprocal axes of the conventional cell.", "In DFT the crystal is stable at the wavevectors that were calculated, near the volume that zero-point motion gives it, and hasn't been tested elsewhere. It is stable throughout the zone in the learned potentials PET-OMAD, PET-MAD and PET-OMat, on structures that the potentials relaxed and DFT didn't. Left out are defects, melting and other changes of phase, and any anharmonicity beyond the modes' shift with strain."], "on_the_method": {"caveats": ["The wavevectors were chosen by the learned potentials PET-OMAD and PET-MAD, which give 9.4 and 8.6 × 10⁻⁶/K for the mean coefficient, on structures that the potentials relaxed and DFT didn't. In our tests such a set typically missed a denser one's mean coefficient by 1%, and one time in ten by 4%.", "For the middle third (328 cm⁻¹, 56% on O) those are 1.60 and 3.0, and for the highest (569 cm⁻¹, 94% on O) 1.87 and 2.4. In our test, a finer set of wavevectors typically moved such a parameter by under 0.1, but by up to 0.4, and a frequency by up to 6%."]}}, "run_times": {"this_calculation": ["The learned potential PET-OMAD, relaxation, and quasi-harmonic phonons in supercells (20-atom unit cell): 1.8 min on 4 vCPUs (AMD EPYC).", "The learned potential PET-MAD, relaxation, and quasi-harmonic phonons in supercells (20-atom unit cell): 2.8 min on 4 vCPUs (AMD EPYC).", "The learned potential PET-OMat, relaxation, and quasi-harmonic phonons in supercells (20-atom unit cell): 1.8 min on 4 vCPUs (AMD EPYC).", "r²SCAN single point, 24 runs (20 atoms, 120 k-points): 7 to 14 s each on 4 vCPUs (AMD EPYC), summing to 3.7 min.", "r²SCAN single point, 16 runs (40 atoms, 36 k-points): 12 to 33 s each on 16 vCPUs, summing to 5.4 min.", "Together these used 2.1 vCPU-hours."]}}